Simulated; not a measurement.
{"formula": "Zr3Pt2AuAl3", "space_group": "P-62m", "property": "relaxed structure and formation energy", "method": {"name": "r²SCAN", "program": "our DFT code", "known_error": "On alloys and other crystals with few anions or none in our tests, it missed measured formation enthalpies by 0.05 eV per atom and volumes by 1.5% on average. Its competing phases and elements may have used any of our builds. Put on one zero, their energies agreed within 0.13 meV per atom in nine of ten, but about one magnetic run in fifty ended in another state."}, "notes": ["A learned potential took the relaxation's first steps, and DFT finished it. No distortion of lower symmetry was looked for, except any that an order of spins or orbitals brings, so the crystal may be unstable against one.", "The values with spin–orbit coupling rest on a further run, with no atom moved. All the others leave it out. In our tests on six compounds, our DFT code and VASP differed by 0.01 eV per atom on average in the coupling's effect on the formation energy.", "The hull is built from a list of measured and predicted phases of these elements, in the same method. Most of those were relaxed by a learned potential and then loosely by DFT, which in a few left the potential's cell as it was.", "In our tests the cohesive energies of 22 transition metals missed by 0.4 eV per atom on average, and a compound carries its elements' errors in proportion.", "The states at the Fermi level are averaged over about 0.1 eV.", "The formation energy is relative to ω-Zr (lower in r²SCAN than its usual form), fcc Pt, fcc Au and fcc Al.", "Our list of phases has no other structure of this formula, so none was compared."], "structure": {"cell": {"a": 6.841, "c": 4.006}, "sites": [["Zr", "3f", 0.4202, 0, 0], ["Pt", "2d", "1/3", "2/3", 0.5], ["Au", "1a", 0, 0, 0], ["Al", "3g", 0.7463, 0, 0.5]], "relaxed_in": "r²SCAN", "before_relaxation": {"source": "a calculated one from the Open Quantum Materials Database", "space_group": "P-62m", "cell": {"a": 6.977, "c": 3.895}, "sites": [["Zr", "3f", 0.4148, 0, 0], ["Pt", "2d", "1/3", "2/3", 0.5], ["Au", "1a", 0, 0, 0], ["Al", "3g", 0.7433, 0, 0.5]]}}, "values": {"formation_energy_eV_per_atom": -0.968, "energy_above_hull_meV_per_atom": 47, "cohesive_energy_eV_per_atom": 5.7, "band_gap_eV": 0.0, "states_at_fermi_level_per_eV_per_atom": 0.45, "unenhanced_sommerfeld_coefficient_mJ_per_K2_per_mol_of_atoms": 1.05, "density_g_per_cm3": 9.63, "volume_Å3_per_atom": 18.04, "magnetic_order": "none", "formation_energy_with_spin_orbit_eV_per_atom": -0.986, "band_gap_with_spin_orbit_eV": 0.0, "states_at_fermi_level_with_spin_orbit_per_eV_per_atom": 0.45, "dimensions_of_bonding": 3, "is_polar": false, "nearest_neighbours_Å": {"Pt–Al": 2.6, "Au–Al": 2.65, "Zr–Pt": 2.87}, "neighbours": {"Zr": "4 Pt at 2.87 Å, 1 Au at 2.87 Å, 6 Al (2 at 3.00 and 4 at 3.21 Å) and 4 Zr at 3.55 Å", "Pt": "3 Al at 2.60 Å and 6 Zr at 2.87 Å", "Au": "6 Al at 2.65 Å and 3 Zr at 2.87 Å", "Al": "2 Pt at 2.60 Å, 2 Au at 2.65 Å, 6 Zr (2 at 3.00 and 4 at 3.21 Å) and 2 Al at 3.01 Å"}, "shortest_distances_of_other_pairs_Å": {"Pt–Pt": 3.95}, "lowest_mixture_of_other_formulas": [{"formula": "ZrPtAl", "space_group": "P-62c", "share_of_atoms": 0.5, "formation_energy_eV_per_atom": -1.139, "structure_is_from": "the Materials Project"}, {"formula": "Zr3PtAu2Al3", "space_group": "P-62m", "share_of_atoms": 0.5, "formation_energy_eV_per_atom": -0.891, "structure_is_from": "OQMD"}], "energy_above_that_mixture_meV_per_atom": 47}, "notes_on_the_results": {"notes": ["No lower state came from starting with parallel or opposed spins."]}, "run_times": {"relaxation_and_ground_state": ["The learned potential PET-MAD, first guess at the structure, which DFT may not use (9 atoms): 12 s on 4 vCPUs (AMD EPYC).", "Our DFT code, r²SCAN single point, 11 runs: from 7 s (9 atoms, 225 k-points, light settings) to 27 s (18 atoms, 5×5×5 k-mesh, spin-polarised, light settings) on 4 vCPUs (AMD EPYC), summing to 2.7 min.", "Our DFT code, r²SCAN single point, 3 runs (18 atoms, spin-polarised, light settings): from 20 s (162 k-points) to 24 s (180 k-points) on 16 vCPUs (AMD EPYC), summing to 67 s.", "Our DFT code, r²SCAN relaxation, 2 runs (9 atoms): 17 s (324 k-points, 2 steps) and 29 s (270 k-points, 8 steps) on 4 vCPUs (AMD EPYC).", "Our DFT code, r²SCAN single point with band energies (9 atoms, 360 k-points, bands at 134 k-points): 12 s on 16 vCPUs (AMD EPYC).", "Our DFT code, r²SCAN single point with density of states (9 atoms, 175 k-points, 1,400-point k-mesh for the density of states): 14 s on 4 vCPUs (AMD EPYC).", "Our DFT code, r²SCAN+SOC single point with density of states (9 atoms, 175 k-points, 1,400-point k-mesh for the density of states): 21 s on 16 vCPUs (AMD EPYC).", "Together these used 42 vCPU-minutes."]}}